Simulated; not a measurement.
{"formula": "Ba2CuGa7", "space_group": "P4mm", "property": "plasma frequency and Fermi velocity", "method": {"name": "r²SCAN", "program": "The DFT code and BoltzTraP2 26.3.1", "known_error": "In our tests on 28 metals, its plasma frequencies missed the measured ones by 13% in the median and were mostly too high, most of all in the magnets Fe and FeSn, at 1.7 and 2.6 times the measured."}, "notes": ["BoltzTraP2 interpolated the bands from 11265 irreducible k-points. The sums over the Fermi surface are at 300 K, without spin–orbit coupling. The plasma frequency is Drude's, unscreened. All electrons are taken to have one mean free path λ, which isn't calculated. Correlations that make electrons heavier are left out."], "values": {"plasma_frequency_eV": 4.62, "rms_fermi_velocity_1e5_m_per_s": 7.18, "resistivity_times_mean_free_path_1e-16_ohm_m2": 17.5, "lowest_plasma_frequency_eV": 3.11, "highest_plasma_frequency_eV": 5.22, "resistivity_times_mean_free_path_along_best_axis_1e-16_ohm_m2": 13.7, "resistivity_times_mean_free_path_along_worst_axis_1e-16_ohm_m2": 39.0}, "structure": {"cell": {"a": 4.469, "c": 10.907}, "sites": [["Ba", "1a", 0, 0, 0], ["Ba", "1b", 0.5, 0.5, 0.4984], ["Cu", "1a", 0, 0, 0.3683], ["Ga", "1a", 0, 0, 0.6068], ["Ga", "1b", 0.5, 0.5, 0.1197], ["Ga", "1b", 0.5, 0.5, 0.8771], ["Ga", "2c", 0.5, 0, 0.2565], ["Ga", "2c", 0.5, 0, 0.7462]], "relaxed_in": "r²SCAN", "starting_structure": "a calculated one, made by putting other elements into a structure from the Materials Project or the Crystallography Open Database and relaxing it with the learned potential PET-OMat"}, "ground_state": {"method": "r²SCAN", "program": "dft", "energy_above_hull_meV_per_atom": 23, "magnetic_order": "none"}, "notes_on_the_results": {"notes": ["The plasma frequency is 5.22 eV in the ab plane and 3.11 along c, with a root mean square of 4.62. On their own k-mesh, these sums have 0.35 states per eV and atom at the Fermi level.", "The resistivity times λ is 13.7 × 10⁻¹⁶ Ω m² in the ab plane and 39.0 along c, with a harmonic mean of 17.5."]}, "run_times": {"this_property": ["r²SCAN single point with band energies (10 atoms, 196 k-points, bands at 50 k-points): 35 s on 4 vCPUs (AMD EPYC).", "r²SCAN single point with band energies, 17 runs (10 atoms, 196 k-points): from 17 s (bands at 105 k-points) to 2.2 min (bands at 2,253 k-points) on 16 vCPUs (AMD EPYC), summing to 18 min.", "BoltzTraP2, band interpolation and Boltzmann transport, 5 runs (10 atoms, 5 bands): from 4 s (50 irreducible k-points) to 22 s (1,560 irreducible k-points) on 4 vCPUs (Intel Xeon), summing to 50 s.", "BoltzTraP2, band interpolation and Boltzmann transport, 2 runs (10 atoms, 5 bands): 80 s (4,158 irreducible k-points) and 11 min (11,265 irreducible k-points) on 32 vCPUs.", "Together these used 11 vCPU-hours."]}}